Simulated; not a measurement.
{"formula": "NiSbAs", "space_group": "Pmn2_1", "property": "Bader charges", "method": {"name": "r²SCAN, with Bader's analysis of the density", "program": "our DFT code", "known_error": "In our tests on over 100 crystals, our DFT code's and VASP's mean charges of an element differed by 0.01 e in the median, and by about 0.3 e at most, in perchlorates, where our DFT code's match a calculation with all the electrons."}, "notes": ["A Bader charge is not an oxidation state: in a salt it's usually smaller, and in an alloy it also counts how the atoms share the space.", "Our own script averages the atoms' charges, and gives any maximum of the density on a bond between two like atoms of a non-metal or metalloid to those atoms.", "Electrons between the atoms, as in an electride, count as an atom's unless the density has a maximum there.", "The values leave out spin–orbit coupling."], "structure": {"cell": {"a": 3.729, "b": 4.943, "c": 6.056}, "sites": [["Ni", "2a", 0, 0.2251, 0], ["Sb", "2a", 0, 0.4609, 0.3696], ["As", "2a", 0, 0.0344, 0.6411]], "relaxed_in": "r²SCAN", "starting_structure": "a calculated one, made by putting other elements into a structure from the Materials Project or the Crystallography Open Database and relaxing it with the learned potential PET-OMat"}, "values": {"mean_charges_e": {"Ni": -0.1, "Sb": 0.35, "As": -0.25}, "mean_basin_volumes_Å3": {"Ni": 12.8, "Sb": 22.6, "As": 20.4}}, "ground_state": {"method": "r²SCAN", "program": "our DFT code", "energy_above_hull_meV_per_atom": 11, "magnetic_order": "none"}, "run_times": {"this_property": ["Our DFT code, r²SCAN single point with Bader charges (6 atoms, 756 k-points): 43 s on 4 vCPUs (AMD EPYC)."]}}